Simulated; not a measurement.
{"formula": "Hf2TeS6", "space_group": "C2/m", "property": "infrared spectrum", "method": {"name": "r²SCAN+rVV10, from the harmonic vibrations at Γ and the Born charges, with the response to a field in r²SCAN", "program": "dft", "known_error": "In our tests of r²SCAN on 200 measured infrared and Raman lines of 41 crystals, half of the frequencies were within 1.6% and nine in ten within 7%, soft ones worst, but no intensity was compared with a measurement."}, "notes": ["By symmetry, the optical modes are 8Ag + 4Bg, seen in Raman spectra alone; and 4Au + 8Bu, seen in infrared spectra alone.", "Only a few kinds of bond are examined in naming a mode's motion, so it may also stretch others.", "The lines are at their harmonic, transverse frequencies. Stability away from Γ wasn't calculated. Intensities are areas, averaged over directions and for a mole of the formula as it's written. A relative one has the largest as 100, and is null where symmetry forbids the line. Brackets give the direction of the field that is absorbed. Only the main shares of the kinetic energy are given.", "The values leave out spin–orbit coupling.", "The remaining notes are on the crystal's structure and ground state.", "The gap in r²SCAN+rVV10 is typically 20 to 30% too narrow, by our tests."], "values": {"infrared_active_lines": 12, "strongest_line_cm-1": 134, "its_intensity_km_per_mol": 2722, "total_intensity_km_per_mol": 7070, "highest_polar_longitudinal_frequency_cm-1": 329, "lines": [{"frequency_cm-1": 39, "symmetry": "Au (∥ b)", "relative_intensity": 16, "raman_active": false, "kinetic_energy": "Te 80%, Hf 17%"}, {"frequency_cm-1": 53, "symmetry": "Ag", "relative_intensity": null, "raman_active": true, "kinetic_energy": "Hf 81%, S 19%"}, {"frequency_cm-1": 55, "symmetry": "Bu (⊥ b)", "relative_intensity": 0, "raman_active": false, "kinetic_energy": "Te 51%, S 26%, Hf 23%"}, {"frequency_cm-1": 70, "symmetry": "Bg", "relative_intensity": null, "raman_active": true, "kinetic_energy": "Hf 94%"}, {"frequency_cm-1": 115, "symmetry": "Au (∥ b)", "relative_intensity": 74, "raman_active": false, "kinetic_energy": "S 81%, Hf 19%", "motion": "stretches Te–S"}, {"frequency_cm-1": 123, "symmetry": "Bu (⊥ b)", "relative_intensity": 9, "raman_active": false, "kinetic_energy": "Te 56%, S 30%"}, {"frequency_cm-1": 128, "symmetry": "Ag", "relative_intensity": null, "raman_active": true, "kinetic_energy": "Hf 82%, S 18%"}, {"frequency_cm-1": 134, "symmetry": "Bu (⊥ b)", "relative_intensity": 100, "raman_active": false, "kinetic_energy": "S 70%, Hf 29%"}, {"frequency_cm-1": 178, "symmetry": "Au (∥ b)", "relative_intensity": 35, "raman_active": false, "kinetic_energy": "S 88%", "motion": "stretches Hf–S"}, {"frequency_cm-1": 189, "symmetry": "Bg", "relative_intensity": null, "raman_active": true, "kinetic_energy": "S 94%", "motion": "stretches Hf–S"}, {"frequency_cm-1": 204, "symmetry": "Bu (⊥ b)", "relative_intensity": 18, "raman_active": false, "kinetic_energy": "S 79%, Te 18%"}, {"frequency_cm-1": 243, "symmetry": "Bg", "relative_intensity": null, "raman_active": true, "kinetic_energy": "S 100%", "motion": "stretches Te–S"}, {"frequency_cm-1": 243, "symmetry": "Ag", "relative_intensity": null, "raman_active": true, "kinetic_energy": "S 86%", "motion": "stretches Hf–S"}, {"frequency_cm-1": 245, "symmetry": "Au (∥ b)", "relative_intensity": 0, "raman_active": false, "kinetic_energy": "S 100%", "motion": "stretches Hf–S"}, {"frequency_cm-1": 256, "symmetry": "Bg", "relative_intensity": null, "raman_active": true, "kinetic_energy": "S 100%", "motion": "stretches Hf–S"}, {"frequency_cm-1": 261, "symmetry": "Ag", "relative_intensity": null, "raman_active": true, "kinetic_energy": "S 95%", "motion": "stretches Te–S"}, {"frequency_cm-1": 268, "symmetry": "Ag", "relative_intensity": null, "raman_active": true, "kinetic_energy": "S 100%", "motion": "stretches Te–S"}, {"frequency_cm-1": 275, "symmetry": "Ag", "relative_intensity": null, "raman_active": true, "kinetic_energy": "S 95%", "motion": "stretches Hf–S"}, {"frequency_cm-1": 290, "symmetry": "Bu (⊥ b)", "relative_intensity": 0, "raman_active": false, "kinetic_energy": "S 79%", "motion": "stretches Te–S and Hf–S"}, {"frequency_cm-1": 293, "symmetry": "Bu (⊥ b)", "relative_intensity": 0, "raman_active": false, "kinetic_energy": "S 93%", "motion": "stretches Hf–S"}, {"frequency_cm-1": 302, "symmetry": "Ag", "relative_intensity": null, "raman_active": true, "kinetic_energy": "S 88%", "motion": "stretches Hf–S"}, {"frequency_cm-1": 311, "symmetry": "Bu (⊥ b)", "relative_intensity": 5, "raman_active": false, "kinetic_energy": "S 72%, Te 16%"}, {"frequency_cm-1": 326, "symmetry": "Ag", "relative_intensity": null, "raman_active": true, "kinetic_energy": "S 100%", "motion": "stretches Hf–S"}, {"frequency_cm-1": 328, "symmetry": "Bu (⊥ b)", "relative_intensity": 0, "raman_active": false, "kinetic_energy": "S 95%", "motion": "stretches Hf–S"}]}, "structure": {"cell": {"a": 16.123, "b": 3.676, "c": 7.354, "beta": 102.36}, "sites": [["Hf", "4i", 0.3307, 0, 0.6625], ["Te", "2a", 0, 0, 0], ["S", "4i", 0.1673, 0, 0.0951], ["S", "4i", 0.1698, 0, 0.5785], ["S", "4i", 0.4932, 0, 0.7389]], "relaxed_in": "r²SCAN+rVV10", "starting_structure": "a calculated one from the Alexandria database"}, "ground_state": {"method": "r²SCAN+rVV10", "program": "dft", "energy_above_hull_meV_per_atom": 71, "magnetic_order": "none"}, "notes_on_the_results": {"notes": ["The Born charges, as means over directions and each element's atoms, are 5.12 for Hf, 5.85 for Te and −2.68 for S. A line's dipole needn't follow from the mean Born charges, since their principal values run from 1.46 to 7.44 for Hf, from 1.73 to 8.67 for Te and from −4.14 to −0.66 for S."]}, "run_times": {"this_property": ["r²SCAN+rVV10 finite-difference Γ-point phonons with their ground state (9 atoms, 80 k-points): 71 s on 16 vCPUs (Intel Xeon).", "r²SCAN DFPT permittivity and Born charges with their ground state (9 atoms, 80 k-points, further k-points of its own for the field's response): 30 s on 16 vCPUs (AMD EPYC).", "Together these used 27 vCPU-minutes."]}}